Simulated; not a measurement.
{"formula": "PbIn2UBr8", "space_group": "P-1", "property": "Bader charges", "method": {"name": "r²SCAN+U (U = 1 eV on uranium), with Bader's analysis of the density", "program": "our DFT code", "known_error": "In our tests on over 100 crystals, our DFT code's and VASP's mean charges of an element differed by 0.01 e in the median, and by about 0.3 e at most, in perchlorates, where our DFT code's match a calculation with all the electrons."}, "notes": ["Sites are numbered by element in the order of the structure's list, and are given only where an element's atoms differ by 0.05 e or more.", "A Bader charge is not an oxidation state: in a salt it's usually smaller, and in an alloy it also counts how the atoms share the space.", "Our own script averages the atoms' charges, and gives any maximum of the density on a bond between two like atoms of a non-metal or metalloid to those atoms.", "The values leave out spin–orbit coupling.", "The remaining notes are on the crystal's structure and ground state.", "The ground state's moments on uranium are the spins alone, without the orbital moments that spin–orbit coupling brings. The real moments on uranium, and their order, may be quite different, or they may vanish.", "An order of f orbitals can distort a crystal far more here than it really does.", "In our tests on UO₂, CeO₂ and CeF₃, the gap in r²SCAN+U was about 1 to 3 eV too narrow (against the measured gaps in Chen and Kaltsoyannis, J. Phys. Chem. C 126, 11426, 2022; Lukens et al., Chemical Science, 2023; and Itoh et al., Journal of Luminescence, 2009).", "r²SCAN+U can choose the wrong magnetic order, or give one to a crystal that really has none."], "caution": "The crystal's structure or ground state is in some doubt; see the notes after the results.", "values": {"mean_charges_e": {"Pb": 1.22, "In": 0.76, "U": 2.24, "Br": -0.62}, "charges_of_unlike_sites_e": {"Br1": -0.6, "Br2": -0.65, "Br3": -0.62, "Br4": -0.62}, "mean_basin_volumes_Å3": {"Pb": 26.1, "In": 33.1, "U": 20.4, "Br": 41.3}}, "structure": {"cell": {"a": 7.279, "b": 7.974, "c": 8.861, "alpha": 75.4, "beta": 73.37, "gamma": 74.83}, "sites": [["Pb", "1a", 0, 0, 0], ["In", "2i", 0.4393, 0.38, 0.2684], ["U", "1b", 0, 0, 0.5], ["Br", "2i", 0.17, 0.6484, 0.5546], ["Br", "2i", 0.2224, 0.6262, 0.0245], ["Br", "2i", 0.2519, 0.0713, 0.6562], ["Br", "2i", 0.2597, 0.062, 0.1916]], "relaxed_in": "r²SCAN+U (U = 1 eV on uranium)", "starting_structure": "a calculated one from the Alexandria database"}, "ground_state": {"method": "r²SCAN+U", "program": "our DFT code", "energy_above_hull_meV_per_atom": 61, "magnetic_order": "ferromagnetic", "kind_of_order_is_decided_in_this_method": false}, "notes_on_the_results": {"notes": ["The basins leave out 5% of the cell, where the density is under 0.001 electrons per bohr³.", "The remaining notes are on the crystal's structure and ground state.", "The crystal's relaxation moved far from the starting structure.", "The crystal's relaxation began in space group P2/m with 12 atoms in the primitive cell, and didn't keep that symmetry.", "The magnetic order is undecided, since the lowest states are too close to rank with confidence. The spins lie 7.3 Å or more apart and hardly couple, so they would be paramagnetic at all but the lowest temperatures."]}, "run_times": {"this_property": ["Our DFT code, r²SCAN+U single point with Bader charges (12 atoms, 96 k-points, spin-polarised): 93 s on 16 vCPUs (Intel Xeon)."]}}